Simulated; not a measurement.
{"formula": "Sr2YRuO6", "space_group": "P2_1/c", "property": "orbital make-up of the electronic states", "method": {"name": "r²SCAN, with Löwdin's projections of the states", "program": "our DFT code", "known_error": "In our tests on 61 crystals, our DFT code and VASP agreed within 0.05 eV on a centre and 1 point on a share nine times in ten, but another choice of orbitals often changes a share by 10 to 60% of itself, and typically moves a centre by 0.1 eV, or by 0.3 for an early metal's d and 0.7 for a metal's p."}, "notes": ["Our DFT code projects the states on free atoms' orbitals, made orthogonal by Löwdin's method, and our own script averages over energy, so counts and shares are approximate.", "A shell's centre is the mean energy of the middle 80% of its filled states, over all its element's atoms, and its marks are the means around their 10% and 90% points. Its count includes its share of the bonds, so a formally empty shell has one too.", "What a shell has below the lowest energy that is counted, as in the 2s bands of N, O and F, is left out, so its count can be short.", "Energies are from the valence-band top, and states are counted down to −12 eV. A shell may have gaps between its marks, so its centre is a mean and needn't be a level. Weight in a distant band can pull a mark far out, and the centre too.", "The shares of the highest filled and the lowest empty state are means over any states that are degenerate with them. Those within 0.3 eV can differ, since a flatter band nearby can outweigh that state.", "The rest of the states lies in shells that aren't named, such as most elements' outer s, or in no orbital, as between the atoms. Most metals' empty p shells aren't projected on, so their neighbours' counts and shares take in part of that weight.", "The empty d shell of Sr is projected on for the shares, and not for the counts.", "The d shells of Sr and Y are wide enough to take in part of the neighbours' states, so their weight in the filled states can be too high.", "The remaining notes are on the crystal's structure and ground state.", "r²SCAN can choose the wrong magnetic order, or give one to a crystal that really has none."], "caution": "The crystal's structure or ground state is in some doubt; see the notes after the results.", "values": {"filled_shells": {"Y 4d": {"electrons_per_atom": 1.3, "centre_eV": -3.03, "lower_mark_eV": -5.3, "upper_mark_eV": -1.3}, "Ru 4d": {"electrons_per_atom": 5.5, "centre_eV": -4.18, "lower_mark_eV": -5.6, "upper_mark_eV": -0.3}, "O 2p": {"electrons_per_atom": 5.0, "centre_eV": -2.51, "lower_mark_eV": -4.9, "upper_mark_eV": -1.0}}, "shares_within_0.3_eV_of_the_valence_band_top_percent": {"O 2p": 55, "Ru 4d": 38, "Sr 4d": 3, "Y 4d": 1, "the rest": 3}, "shares_within_0.3_eV_of_the_conduction_band_bottom_percent": {"Ru 4d": 66, "O 2p": 21, "Y 4d": 8, "Sr 4d": 3, "the rest": 2}, "shares_of_the_highest_filled_state_percent": {"O 2p": 56, "Ru 4d": 38, "Sr 4d": 3, "Y 4d": 1, "the rest": 2}, "shares_of_the_lowest_empty_state_percent": {"Ru 4d": 68, "O 2p": 15, "Y 4d": 12, "Sr 4d": 3, "the rest": 2}}, "structure": {"cell": {"a": 5.767, "b": 5.808, "c": 9.97, "beta": 124.98}, "sites": [["Sr", "4e", 0.2584, 0.0339, 0.7507], ["Y", "2a", 0, 0, 0], ["Ru", "2d", 0.5, 0, 0.5], ["O", "4e", 0.1944, 0.0176, 0.2667], ["O", "4e", 0.2694, 0.6998, 0.0375], ["O", "4e", 0.3425, 0.2302, 0.0394]], "relaxed_in": "r²SCAN", "starting_structure": "a calculated one from the Materials Project"}, "ground_state": {"method": "r²SCAN", "program": "our DFT code", "energy_above_hull_meV_per_atom": 0, "magnetic_order": "antiferromagnetic"}, "notes_on_the_results": {"notes": ["The remaining notes are on the crystal's structure and ground state.", "Without a U, the gap in r²SCAN of a compound with moments on an open d shell can be several times too narrow.", "The ground state leaves out spin–orbit coupling, which is strong on Ru, and can change or remove the moments, and with them the order and any gap."]}, "run_times": {"this_property": ["Our DFT code, r²SCAN single point with density of states, 2 runs (20 atoms, 75 k-points, 700-point k-mesh for the density of states, spin-polarised): 2.5 to 2.8 min each on 16 vCPUs (AMD EPYC).", "Of these, the runs added for the analysis of the shells used 40 vCPU-minutes.", "Of these, the runs added for the analysis of the band edges used 45 vCPU-minutes."]}}